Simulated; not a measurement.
{"formula": "C10H8I2N2Zn", "space_group": "C2/c", "property": "relaxed structure and formation energy", "method": {"name": "r²SCAN+rVV10", "program": "dft", "known_error": "On molecular and organic crystals with hydrogen in our tests, none with a Hubbard U, it put 14 formation energies 0.1 eV per atom below their measured enthalpies, and made volumes 5% too small, on average. Its competing phases and elements may have used any of our builds. Put on one zero, their energies agreed within 0.13 meV per atom in nine of ten, but about one magnetic run in fifty ended in another state."}, "notes": ["A learned potential took the relaxation's first steps, and DFT finished it. No distortion of lower symmetry was looked for, except any that an order of spins or orbitals brings, so the crystal may be unstable against one.", "The values with spin–orbit coupling rest on a further run, with no atom moved. All the others leave it out.", "The hull is built from a list of measured and predicted phases of these elements, in the same method. Most of those were relaxed by a learned potential and then loosely by DFT, which in a few left the potential's cell as it was.", "The formation energy leaves out zero-point energy, which matters with so much hydrogen.", "The cohesive energy is relative to free atoms, and not to free molecules.", "An organic compound can lie far above the hull and still keep, since its bonds change only over high barriers.", "The groups are judged by their atoms' distances, and leave out bonds to metals.", "A label such as H1 counts that element's sites, in the structure's order.", "The formation energy is relative to N₂ molecules, H₂ molecules, hcp Zn, graphite and solid I₂.", "Our list of phases has no other structure of this formula, so none was compared.", "In a crystal of molecules, the gap in r²SCAN+rVV10 was typically 35 to 45% narrower than by G₀W₀ in our tests.", "With spin–orbit coupling a gap in r²SCAN+rVV10 is usually too narrow, so it needn't be nearer the real one than the gap without."], "values": {"formation_energy_eV_per_atom": -0.103, "energy_above_hull_meV_per_atom": 187, "cohesive_energy_eV_per_atom": 4.88, "band_gap_eV": 2.61, "gap_is_direct": false, "least_direct_gap_eV": 2.66, "density_g_per_cm3": 2.49, "volume_Å3_per_atom": 13.81, "magnetic_order": "none", "formation_energy_with_spin_orbit_eV_per_atom": -0.101, "band_gap_with_spin_orbit_eV": 2.42, "least_direct_gap_with_spin_orbit_eV": 2.42, "covalent_groups_of_non_metals_per_formula_unit": {"C10H8N2": 1}, "dimensions_of_bonding": 0, "is_polar": false, "nearest_neighbours_Å": {"H–C": 1.08, "N–C": 1.33, "N–Zn": 2.03, "Zn–I": 2.54}, "neighbours": {"N": "2 C at 1.33 and 1.35 Å (120° apart) and 1 Zn at 2.03 Å", "H1, H2, H3 and H4": "1 C at 1.08 to 1.09 Å", "Zn": "2 N at 2.03 Å (81° apart) and 2 I at 2.54 Å [ZnN₂I₂, with angles of 81, 111, 114 and 119°]", "C1": "1 N at 1.35 Å and 2 C at 1.39 and 1.48 Å", "C2, C4 and C5": "1 H at 1.08 to 1.09 Å and 2 C at 1.39 Å (C–C–C 118 to 120°)", "C3": "1 H at 1.09 Å, 1 N at 1.33 Å and 1 C at 1.39 Å (N–C–C 122°)", "I": "1 Zn at 2.54 Å"}, "lowest_mixture_of_other_formulas": [{"formula": "Zn(NH3)2I2", "space_group": "Fmm2", "share_of_atoms": 0.478, "formation_energy_eV_per_atom": -0.549, "structure_is_from": "our own calculations"}, {"formula": "C", "share_of_atoms": 0.413}, {"formula": "CH4", "space_group": "I-43m", "share_of_atoms": 0.109, "formation_energy_eV_per_atom": -0.258, "structure_is_from": "the Materials Project"}], "energy_above_that_mixture_meV_per_atom": 187}, "measured": ["Measured at 100 K: a = 15.720 Å, b = 8.289 Å, c = 12.607 Å and β = 128.49° (Nishida et al., Journal of the American Chemical Society, 2015; COD 4123327). The relaxed volume is 1.2% smaller. In the measured cell, the relaxed fractional coordinates put every atom but H within 0.07 Å of its measured place, and every H within 0.18 Å. A measured place of H is often rough, above all where it was found with X-rays, which hardly see H and put it too near the atom that it is bonded to.", "Measured: volume 13.98 Å³/atom (100 K, diffraction)."], "structure": {"cell": {"a": 15.704, "b": 8.179, "c": 12.808, "beta": 129.44}, "sites": [["N", "8f", 0.0567, 0.1548, 0.206], ["H", "8f", 0.0445, 0.2546, 0.7156], ["H", "8f", 0.1297, 0.2904, 0.1464], ["H", "8f", 0.1488, 0.2317, 0.6313], ["H", "8f", 0.1952, 0.0466, 0.0982], ["Zn", "4e", 0, 0.3433, 0.25], ["C", "8f", 0.0319, 0.0062, 0.2257], ["C", "8f", 0.0649, 0.1356, 0.7003], ["C", "8f", 0.1138, 0.1674, 0.1618], ["C", "8f", 0.1239, 0.1223, 0.6538], ["C", "8f", 0.1493, 0.0314, 0.1345], ["I", "8f", 0.1512, 0.5003, 0.4618]], "relaxed_in": "r²SCAN+rVV10", "before_relaxation": {"source": "a measured one from the Crystallography Open Database", "space_group": "C2/c", "cell": {"a": 15.72, "b": 8.289, "c": 12.607, "beta": 128.49}, "sites": [["N", "8f", 0.0583, 0.1557, 0.2069], ["H", "8f", 0.0476, 0.2345, 0.7156], ["H", "8f", 0.1341, 0.2724, 0.1481], ["H", "8f", 0.1488, 0.2151, 0.6375], ["H", "8f", 0.192, 0.0403, 0.1023], ["Zn", "4e", 0, 0.3453, 0.25], ["C", "8f", 0.0332, 0.008, 0.2265], ["C", "8f", 0.0658, 0.1319, 0.7013], ["C", "8f", 0.1166, 0.1686, 0.1616], ["C", "8f", 0.1255, 0.1202, 0.6551], ["C", "8f", 0.1514, 0.0308, 0.1345], ["I", "8f", 0.1473, 0.4955, 0.4595]]}}, "notes_on_the_results": {"notes": ["The strongest bonds, judged by their lengths, form separate ZnC₁₀N₂H₈I₂ groups, and the shortest contact between those is H–H at 2.77 Å. Between atoms other than H it is C–C at 3.35 Å.", "No moments survive from a start with parallel spins.", "The band gap is indirect, from the zone-boundary point k = (1, 0, −1) to Γ. The least direct gap lies at Γ. Here k is in the reciprocal axes of the conventional cell."]}, "run_times": {"relaxation_and_ground_state": ["The learned potential PET-MAD, first guess at the structure, which DFT may not use (46 atoms): 23 s on 4 vCPUs (Intel Xeon).", "r²SCAN+rVV10 single point, 2 runs (46 atoms): 8 s (12 k-points) and 12 s (18 k-points, spin-polarised) on 16 vCPUs (AMD EPYC).", "r²SCAN+rVV10 relaxation, 2 runs (46 atoms): 17 s (60 k-points, 2 steps) and 28 s (18 k-points, 12 steps) on 16 vCPUs (AMD EPYC).", "r²SCAN+rVV10 single point with band energies, 2 runs (46 atoms, 18 k-points): 13 s (bands at 21 k-points) and 19 s (bands at 60 k-points) on 16 vCPUs (AMD EPYC).", "r²SCAN+rVV10+SOC single point with band energies, 2 runs (46 atoms, 12 k-points): 22 s (bands at 10 k-points) and 30 s (with a search for the band edges over many further k-points) on 16 vCPUs (AMD EPYC).", "Together these used 41 vCPU-minutes."]}}